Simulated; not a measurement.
{"formula": "Ba2Pt2Ga", "space_group": "C2/c", "property": "plasma frequency and Fermi velocity", "method": {"name": "r²SCAN", "program": "The DFT code and BoltzTraP2 26.3.1", "known_error": "In our tests on 28 metals, its plasma frequencies missed the measured ones by 13% in the median and were mostly too high, most of all in the magnets Fe and FeSn, at 1.7 and 2.6 times the measured."}, "notes": ["BoltzTraP2 interpolated the bands from 1640 irreducible k-points. The sums over the Fermi surface are at 300 K, without spin–orbit coupling. The plasma frequency is Drude's, unscreened. All electrons are taken to have one mean free path λ, which isn't calculated. Correlations that make electrons heavier are left out."], "structure": {"cell": {"a": 10.255, "b": 6.284, "c": 8.183, "beta": 101.9}, "sites": [["Ba", "8f", 0.1489, 0.132, 0.146], ["Pt", "8f", 0.1269, 0.3718, 0.5031], ["Ga", "4e", 0, 0.6086, 0.25]], "relaxed_in": "r²SCAN", "starting_structure": "a calculated one from the Alexandria database"}, "values": {"plasma_frequency_eV": 1.87, "rms_fermi_velocity_1e5_m_per_s": 4.16, "resistivity_times_mean_free_path_1e-16_ohm_m2": 64.1, "lowest_plasma_frequency_eV": 1.46, "highest_plasma_frequency_eV": 2.28, "resistivity_times_mean_free_path_along_best_axis_1e-16_ohm_m2": 45.0, "resistivity_times_mean_free_path_along_worst_axis_1e-16_ohm_m2": 93.2}, "ground_state": {"method": "r²SCAN", "program": "dft", "energy_above_hull_meV_per_atom": 65, "magnetic_order": "none"}, "notes_on_the_results": {"notes": ["The plasma frequency is 2.28 eV at 19° from [10−1], 1.76 at 6° from [101] and 1.46 along b, with a root mean square of 1.87. On their own k-mesh, these sums have 0.20 states per eV and atom at the Fermi level.", "The resistivity times λ is 45.0 × 10⁻¹⁶ Ω m² at 19° from c, 72.3 at 19° from the normal to the bc plane and 93.2 along b, with a harmonic mean of 64.1."]}, "run_times": {"this_property": ["r²SCAN single point with band energies, 8 runs (10 atoms, 192 k-points): from 11 s (bands at 88 k-points) to 38 s (bands at 820 k-points) on 16 vCPUs (AMD EPYC), summing to 3.8 min.", "BoltzTraP2, band interpolation and Boltzmann transport, 4 runs (10 atoms, 5 bands): from 2 s (88 irreducible k-points) to 9 s (1,640 irreducible k-points) on 4 vCPUs (Intel Xeon), summing to 16 s.", "Together these used 62 vCPU-minutes."]}}